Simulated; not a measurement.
{"film": "amorphous In–Ga–Zn oxide (In:Ga:Zn = 5:1:3)", "defect": "one or two trapped holes", "method": "Plane-wave PAW DFT in our DFT code, at the one k-point (¼, ¼, ¼) and at the film's own fixed lattice. r²SCAN found the structures, with the middle of a smooth cutoff at 330 eV in the searches and then at 540 eV. HSE06, DD-PBE0 and HISS are single points at those structures, at 510 eV. DD-PBE0 has 1/ε∞ = 0.255 of exact exchange, by the film's calculated ε∞, and HISS is a double range-separated hybrid. An even number of electrons was relaxed without spin, and then tested for a lower magnetic state in r²SCAN, but not in the hybrids. \"HSE06, relaxed\" is no single point, but has each structure converged again in HSE06. At each charge DFT relaxed starting structures about the site. Where a first round of those gave a form of the wanted sort, with an even number of electrons, a learned potential proposed more. The lowest form of that sort was taken, which needn't be the lowest in the cell. Where hops were searched, it then settled, step by step, into any lower minimum that it reaches with its charge kept, either over less than 0.2 eV or, if that minimum is no hop away, by a way no higher than its lowest hop. The film wasn't annealed about it. No atom comes or goes, and charge 0 is the perfect film. At +2 two O are bonded, as a peroxide. The first starts lay within about 3.5 Å of the chosen O, and were followed wherever they relaxed to. At +1 one hole is trapped, within 4.2 Å of the chosen O, and may lie on other atoms. A single hole counts as trapped if two atoms have at least 0.45 of its spin in r²SCAN, by Hirshfeld's moments. r²SCAN tends to spread a hole, and to distort the film too little about it. It may find none where a hybrid would, and the hybrids' single points may bind one too weakly. That, or a missed form, would make the correlation energy U too low. So a hole was also relaxed in HSE06 directly, with the metals pushed back from one O near the defect, and the spin set there. It began from r²SCAN's lowest minimum, or from the form with no hole, and r²SCAN's starts may include its result. In \"HSE06, relaxed\", levels and comparisons between sites take the lower of the two forms, unless that hole went over 4.2 Å away. Where it's over 0.1 eV the lower, those comparisons leave out the other methods' values that involve this charge, as a film's means always do. They leave out those values in every method where HSE06's hole didn't stay at the defect, and r²SCAN's lies over 0.2 eV above one that spread or went elsewhere. A formation energy has the Fermi level at the same method's conduction edge and has Kumagai and Oba's correction for a charge's images. A level (q/q′) is the Fermi level at which those charges' lowest forms tie. Unless they say otherwise, levels are counted from the same method's conduction edge in the perfect cell, with its atoms at rest, so a positive one is in the band. The valence edge is that cell's highest filled level, and a level under it means that the holes would rather be in the band. Two charges' forms may lie at different places, and what is calculated from both then includes the energy of that move. A site that has no such form, as one that traps nothing, has no value. Two sites that lead to one form count once. Each quantity is over the sites that have it in all the methods shown, if there are at least four, and a method that lacks over a fifth of its sites isn't shown. Any groups are by the metals about the defect's anion, or for a level or a filling about the O that was taken out.", "film's_making": "The film is modelled by 6 cubic, periodic and stoichiometric cells of 168 atoms, with no surface and no hydrogen of their own. A learned potential cooled each from a melt, at 10 K/ps from 1,900 to 700 K, at no pressure. 2 more of this film's cells were dropped for beginning to crystallise. r²SCAN relaxed the cells to zero pressure, though a cube keeps a shear stress of about 1 GPa, and aged them: it put a vacancy (neutral, and +2) or a proton at each O, or a hydride beside each metal atom, relaxed, undid that and relaxed again, and kept any form that was over 0.04 eV lower with no O–O or metal–metal bond. A wider search can still find lower ones. A sputtered or ALD film isn't made so, and its structure may differ.", "known_errors": {"levels": "At 30 sites of ten such defects in three compositions, r²SCAN's search was repeated with up to twice the starts and other random shakes. Of their 55 forms, 51 kept their energy within 0.05 eV. The other four differed by 0.3 to 0.5 eV (20 to 35% of r²SCAN's mean gap), two each way, so a search can miss a lower form. In cells four times as large, relaxed again in r²SCAN at the lower cutoff and with no new search, 55 formation energies moved by 0.13 eV, and 39 levels by 0.12 (root mean squares; both about 9% of that gap). Those of charged added O, of two holes and of two trapped electrons moved by up to 0.5. One lone hole spread further there. At the same structures, 16 r²SCAN levels differed in VASP by 0.04 eV, and 47 formation energies by 0.08 (root mean squares; 3 and 6% of that gap). From each method's conduction edge, 27 two-electron levels of added O, and of N, F or Cl in an O's place, lay on average 0.60 eV higher in r²SCAN than in the RPA with G₀W₀'s edge, and 0.42 higher in HSE06 (20 and 14% of G₀W₀'s gap). DD-PBE0's and HISS's differed from the RPA's by 2 and 4% of it (root mean squares)."}, "lab_check": {"levels": "No energy or level of this defect in an amorphous film was compared with a measurement, so those and their trends with composition are unchecked. We found no sound measured energy of a peroxide of In, Ga or Zn. In crystals, the enthalpies of making Li₂O₂, SrO₂ and BaO₂ from their metals' oxides and O₂ were compared with measured ones, at 298 K and with r²SCAN's harmonic modes. HSE06's were too high by 0.29 eV for each added O (a root mean square; 49% of their size), which misses our bar of 0.2 eV, DD-PBE0's by 49%, HISS's by 41% and r²SCAN's by 27%. HSE06's changes between metals were off by 17% of the measured changes, within our bar of 50%. In crystalline β-Ga₂O₃ a spin resonance is put down to a hole that traps itself on one O, though that is disputed. r²SCAN's search found none there, which is a miss. HSE06's direct relaxation was added after that, and so doesn't count, but traps one, with its level 0.14 eV (3% of the gap) over the valence edge. HSE06's gap of amorphous InGaZnO₄ is 21% under measured ones, and DD-PBE0's and HISS's are 8 to 9% over."}, "density_g/cm³": 6.31, "sites": "6 in 6 cells, each an O that was chosen for having the largest share of its cell's highest filled level in r²SCAN", "of_which_are_in_a_lower_form_of_their_cell,_to_which_the_defect_led,_and_needn't_be_typical": 2, "mean_gap_eV": {"r²SCAN": 1.04, "HSE06": 2.1, "DD-PBE0": 2.84, "HISS": 3.01, "HSE06, relaxed": 2.16}, "sites_with_a_form_from_r²SCAN's_search,_by_charge": {"+2": 6, "+1": 5}, "the level (+2/0) from the conduction edge, in eV": {"sites": 6, "mean": {"r²SCAN": -1.12, "HSE06": -1.25, "DD-PBE0": -1.57, "HISS": -1.69, "HSE06, relaxed": -1.28}, "standard_deviation": {"r²SCAN": 0.13, "HSE06": 0.13, "DD-PBE0": 0.13, "HISS": 0.13, "HSE06, relaxed": 0.13}, "least": {"r²SCAN": -1.31, "HSE06": -1.45, "DD-PBE0": -1.78, "HISS": -1.89, "HSE06, relaxed": -1.47}, "most": {"r²SCAN": -0.96, "HSE06": -1.09, "DD-PBE0": -1.41, "HISS": -1.55, "HSE06, relaxed": -1.11}}, "the level (+2/+1) from the conduction edge, in eV": {"sites": 6, "mean": {"HSE06, relaxed": -1.02}, "standard_deviation": {"HSE06, relaxed": 0.18}, "least": {"HSE06, relaxed": -1.33}, "most": {"HSE06, relaxed": -0.88}}, "the level (+1/0) from the conduction edge, in eV": {"sites": 6, "mean": {"HSE06, relaxed": -1.55}, "standard_deviation": {"HSE06, relaxed": 0.26}, "least": {"HSE06, relaxed": -2.02}, "most": {"HSE06, relaxed": -1.3}}, "the level (+2/0) over the valence edge, in eV": {"sites": 6, "mean": {"r²SCAN": -0.08, "HSE06": 0.86, "DD-PBE0": 1.27, "HISS": 1.32, "HSE06, relaxed": 0.88}, "standard_deviation": {"r²SCAN": 0.15, "HSE06": 0.14, "DD-PBE0": 0.14, "HISS": 0.15, "HSE06, relaxed": 0.13}, "least": {"r²SCAN": -0.25, "HSE06": 0.69, "DD-PBE0": 1.1, "HISS": 1.14, "HSE06, relaxed": 0.7}, "most": {"r²SCAN": 0.12, "HSE06": 1.05, "DD-PBE0": 1.47, "HISS": 1.53, "HSE06, relaxed": 1.05}}, "the level (+2/+1) over the valence edge, in eV": {"sites": 6, "mean": {"HSE06, relaxed": 1.14}, "standard_deviation": {"HSE06, relaxed": 0.24}, "least": {"HSE06, relaxed": 0.76}, "most": {"HSE06, relaxed": 1.35}}, "the level (+1/0) over the valence edge, in eV": {"sites": 6, "mean": {"HSE06, relaxed": 0.61}, "standard_deviation": {"HSE06, relaxed": 0.21}, "least": {"HSE06, relaxed": 0.26}, "most": {"HSE06, relaxed": 0.86}}, "the correlation energy U, which is the second electron's level less the first's, in eV": {"sites": 6, "mean": {"HSE06, relaxed": -0.53}, "standard_deviation": {"HSE06, relaxed": 0.36}, "least": {"HSE06, relaxed": -1.09}, "most": {"HSE06, relaxed": -0.11}}, "the formation energy at charge +2, in eV": {"sites": 6, "mean": {"r²SCAN": 2.24, "HSE06": 2.49, "DD-PBE0": 3.14, "HISS": 3.39, "HSE06, relaxed": 2.57}, "standard_deviation": {"r²SCAN": 0.25, "HSE06": 0.27, "DD-PBE0": 0.27, "HISS": 0.26, "HSE06, relaxed": 0.25}, "least": {"r²SCAN": 1.91, "HSE06": 2.17, "DD-PBE0": 2.82, "HISS": 3.09, "HSE06, relaxed": 2.22}, "most": {"r²SCAN": 2.62, "HSE06": 2.91, "DD-PBE0": 3.56, "HISS": 3.77, "HSE06, relaxed": 2.95}}, "the formation energy at charge +1, in eV": {"sites": 6, "mean": {"HSE06, relaxed": 1.55}, "standard_deviation": {"HSE06, relaxed": 0.26}, "least": {"HSE06, relaxed": 1.3}, "most": {"HSE06, relaxed": 2.02}}}